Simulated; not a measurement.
{"formula": "Sr3AlAs3", "space_group": "Cmce", "property": "point defect", "of": {"defect": "As vacancy", "site": ["As", "16g", 0.1586, 0.2042, 0.6201]}, "method": {"name": "r²SCAN+rVV10 supercell at one k-point, searched from several starting structures in PBEsol, corrected for its size, and set against HSE06's band edges", "program": "VASP 6.6.1, with our DFT code for the band edges and the permittivity, and pydefect 0.10.1 for the correction", "known_error": "Seven anion vacancies' levels were 0.6 eV from measured ones on average; formation energies were 0.5 eV off for Schottky and Frenkel pairs, nearly all in halides, and a like calculation of neutral oxygen vacancies was 0.8 eV off."}, "notes": ["The remaining notes are on the crystal's structure and ground state.", "The gap in r²SCAN+rVV10 is typically 20 to 30% too narrow, by our tests."], "caution": "Some of these results are doubtful; see the notes after them.", "structure": {"cell": {"a": 19.129, "b": 6.564, "c": 12.688}, "sites": [["Sr", "8f", 0, 0.174, 0.1512], ["Sr", "16g", 0.1769, 0.1877, 0.8687], ["Al", "8d", 0.4153, 0, 0], ["As", "8f", 0, 0.2096, 0.3976], ["As", "16g", 0.1586, 0.2042, 0.6201]], "relaxed_in": "r²SCAN+rVV10", "starting_structure": "a measured one from the Crystallography Open Database"}, "values": {"host_band_gap_eV": 1.58, "stable_charges": [3, 2, 1, 0], "further_charges_may_be_stable": true, "transition_levels": [{"charges": "+3/+2", "above_valence_band_eV": 0.03, "below_conduction_band_eV": 1.55}, {"charges": "+2/+1", "above_valence_band_eV": 0.5, "below_conduction_band_eV": 1.09}, {"charges": "+1/0", "above_valence_band_eV": null, "below_conduction_band_eV": null}], "formation_energy_with_fermi_level_at_valence_band_top_eV": {"+3": -0.21, "+2": -0.18, "+1": 0.31, "0": null}, "formation_energy_with_fermi_level_in_mid_gap_eV": 1.11, "growth_for_these_energies": {"favours_the_defect": "most", "chemical_potentials_from_elements_at_0_K_eV": {"As": -2.06}, "in_equilibrium_with": ["solid Sr₃As₂ (structure by analogy)", "solid SrAl₄ from the Materials Project"]}, "opposite_growth": {"chemical_potentials_from_elements_at_0_K_eV": {"As": -0.42}, "in_equilibrium_with": ["solid Sr₃Al₂As₄ from the Materials Project", "solid SrAs from the Materials Project"], "adds_to_formation_energy_eV": 1.64}, "unpaired_electrons": {"+3": 0, "+2": 1, "+1": 0}, "capture_of_a_carrier": {"charge_before": 2, "captures": "electron", "zero_phonon_line_eV": 1.09, "relaxation_energy_eV": 0.42, "mean_phonon_energy_meV": 23, "huang_rhys_factor": 18.2, "classical_barrier_to_nonradiative_capture_eV": 0.27, "emission_peak_if_radiative_eV": 0.67, "emission_width_at_300_K_eV": 0.36}}, "ground_state": {"method": "r²SCAN+rVV10", "program": "our DFT code", "energy_above_hull_meV_per_atom": 0, "magnetic_order": "none"}, "notes_on_the_results": {"notes": ["Charges from +3 to +1 were calculated, in a supercell of 56 atoms whose images lie 10.1 Å apart. There, at one mean-value k-point, away from Γ, VASP relaxed six defect structures with PBEsol, and then, with r²SCAN+rVV10, the best at each charge that the defect held. A relaxation stops, often at its first step in the second functional, once it is predicted to gain under 4 meV more in the first or 8 meV in the second, and that gain is counted. One that runs out of steps may have up to 50 meV left. The size correction (after Kumagai and Oba) uses a static permittivity of 14.7 to 16.5 by axis. Of two sites it is on the one that is lowest at a charge of +3, by 0.43 eV in PBEsol. Its other charges were started only there, and on another site its levels may differ.", "Aligned by the mean electrostatic potential, HSE06's valence-band top lies 0.23 eV below r²SCAN+rVV10's, and its conduction-band bottom 0.10 eV above r²SCAN+rVV10's, whose gap is 1.26 eV with the supercell's settings. Unless it is said below, a deep level stays put while those edges move, so its depth changes by that edge's shift.", "The level (+1/0) isn't settled: at a charge of 0, its electron might trap itself in so polar a crystal, and no distortion that would trap it was calculated. It isn't known whether the defect can turn negative.", "At a charge of +3, its nearest Al (at first 2.47 Å away) moves about 0.4 Å outwards. At a charge of +2, with one unpaired electron and 59% of the atoms' spin on three As and one Al, its nearest Al (at first 2.47 Å away) moves about 0.1 Å outwards. At a charge of +1, its nearest Al (at first 2.47 Å away) moves about 0.2 Å inwards.", "At a charge of +2 the defect can capture an electron from the conduction-band bottom, which frees 1.09 eV. The atoms then move, by 3.0 amu^½ Å in mass-weighted distance, and give 0.42 eV to phonons, so the emission peaks at 0.67 eV. Of that relaxation, 0.12 eV is the correction for the cell's size, mostly for the ions' polarisation beyond it. The motion and its forces are only those within the cell. By the forces that set off that motion, the phonons' mean energy is 23 meV, and so the Huang–Rhys factor is 18. That makes the band 0.23 eV wide at half its height in the cold, and 0.36 eV at 300 K. The two states' parabolas cross 0.27 eV up, which is the classical barrier to capture without light. Any error in HSE06's gap passes into these energies. Stiff modes rule the phonons' mean energy, so the Huang–Rhys factor is a lower bound. In our tests in GaN, this method's emission peaks were 0.15 to 0.9 eV too low.", "That near the valence-band top, and at so high a charge, (+3/+2) may not lie in the gap at all, given the error of the correction for the cell's size.", "These further numbers aren't settled. With a calculated band mass of 0.55 free-electron masses, a hydrogen-like model would bind the electron at a charge of 0 by roughly 0.031 eV.", "These numbers aren't settled, and are only for information. With the Fermi level at the valence-band top, the formation energy came out at 1.87 eV or less at a charge of 0. A bound isn't a run's energy, but that of the next charge with a weakly bound carrier added.", "With the Fermi level less than 0.09 eV above the valence-band top its energy is below zero, so it would form until it had pushed the Fermi level back.", "The level (+3/+2) lies inside r²SCAN's own valence band, and would leave the gap if it moved with that edge to HSE06's.", "The remaining notes are on the crystal's structure and ground state.", "Learned potentials relaxed some other structures of this formula and put them higher, and DFT didn't calculate them, so one may still be lower."]}, "run_times": {"this_property": ["Our DFT code, r²SCAN single point (28 atoms, 12 k-points): 18 s on 4 vCPUs (AMD EPYC).", "Our DFT code, r²SCAN single point (28 atoms, 48 k-points): 16 s on 16 vCPUs (AMD EPYC).", "Our DFT code, r²SCAN single point with band energies (28 atoms, 12 k-points, bands at 31 k-points): 17 s on 16 vCPUs (AMD EPYC).", "Our DFT code, r²SCAN single point with band energies (28 atoms, 12 k-points, bands at 4 k-points): 22 s on 4 vCPUs (AMD EPYC).", "Our DFT code, HSE06 single point (28 atoms, 12 k-points): 2.5 min on 32 vCPUs (AMD EPYC).", "Our DFT code, r²SCAN single point with band energies (28 atoms, 45 k-points, bands at 4 k-points): 46 s on 4 vCPUs (Intel Xeon 6975P-C).", "Our DFT code, r²SCAN DFPT Γ-point phonons, permittivity and Born charges with their ground state (28 atoms, 45 k-points, further k-points of its own for the field's response): 18 min on 16 vCPUs (AMD EPYC).", "pydefect, finite-size charge corrections, 11 runs: 2 to 3 s each on 4 vCPUs (AMD EPYC), summing to 25 s.", "Its runs, timed or not, include those on the perfect crystal, and any on an element, but not those behind its hull of competing phases."]}}